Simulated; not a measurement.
{"formula": "Ag2PdCl4", "space_group": "Cmce", "property": "Seebeck coefficient against doping and temperature", "of": {"carriers": "electrons"}, "method": {"name": "Boltzmann equation at a constant relaxation time, on HSE06's bands with spin–orbit coupling, as our own script fitted them to its levels and r²SCAN's", "program": "The DFT code and BoltzTraP2 26.3.1", "known_error": "In our only tests with gaps over 1 eV in r²SCAN, on three oxides and TiCoSb, whose gaps reach 2.2 eV, it fell short of all 14 measured coefficients, typically by a third. Our checks add no k-points between the lines that a note describes, so a value can occasionally be off by several times what they show, above all where many bands cross near an edge, as in a supercell."}, "notes": ["Each mass is that of one parabolic band with as many electrons and the same conductivity or Seebeck coefficient.", "The values without an axis are for grains of all orientations side by side.", "While one sign of carrier conducts, the coefficient depends on how the relaxation time changes with energy, and not on its length. The second set of values has scattering in proportion to the density of states, which in doped crystals missed measurements by more, nearly always falling short, and sometimes had the wrong sign.", "The highest power factor is sought among the dopings of 10¹⁷ to 10²¹ per cm³ that give the coefficient the carriers' own sign, and leave the Fermi level within 0.5 eV of the gap.", "Doping only moves the Fermi level in the static crystal's bands, which is crude at 10²¹ per cm³. Phonon drag and polarons are left out, and whether the crystal can be so doped or so heated isn't calculated.", "The remaining notes are on the crystal's structure and ground state.", "r²SCAN puts Cu's and Ag's filled d levels too high, so such a compound's gap is typically 1 to 2 eV too narrow, and can close."], "values": {"net_doping_per_cm3": [1e+18, 1e+19, 1e+20, 1e+21], "seebeck_coefficient_microvolt_per_K": {"300 K": [-695, -497, -302, -121], "600 K": [-761, -562, -364, -165], "900 K": [-782, -584, -385, -182]}, "seebeck_coefficient_with_scattering_by_density_of_states_microvolt_per_K": {"300 K": [-620, -422, -229, -64], "600 K": [-714, -516, -318, -125], "900 K": [-753, -555, -356, -158]}, "seebeck_coefficient_by_axis_microvolt_per_K": {"a": {"300 K": [-697, -499, -303, -111], "600 K": [-752, -554, -355, -154], "900 K": [-774, -575, -376, -173]}, "b": {"300 K": [-679, -481, -287, -116], "600 K": [-757, -559, -361, -165], "900 K": [-781, -583, -384, -183]}, "c": {"300 K": [-706, -508, -313, -138], "600 K": [-774, -576, -377, -179], "900 K": [-792, -594, -395, null]}}, "conductivity_over_relaxation_time_1e18_per_ohm_m_s": {"300 K": [0.0073, 0.073, 0.71, 5.6], "600 K": [0.0039, 0.039, 0.38, 3.3], "900 K": [0.0025, 0.025, 0.25, 2.2]}, "conductivity_over_relaxation_time_by_axis_1e18_per_ohm_m_s": {"a": {"300 K": [0.0097, 0.097, 0.95, 7.6], "600 K": [0.005, 0.05, 0.49, 4.1], "900 K": [0.0031, 0.031, 0.31, 2.6]}, "b": {"300 K": [0.0055, 0.055, 0.52, 3.8], "600 K": [0.0028, 0.027, 0.27, 2.3], "900 K": [0.0018, 0.018, 0.17, 1.5]}, "c": {"300 K": [0.0066, 0.066, 0.65, 5.4], "600 K": [0.004, 0.039, 0.39, 3.4], "900 K": [0.0027, 0.027, 0.27, null]}}, "fermi_level_above_the_conduction_band_bottom_eV": {"300 K": [-0.15, -0.09, -0.03, 0.05], "600 K": [-0.36, -0.25, -0.13, 0.0], "900 K": [-0.6, -0.42, -0.24, -0.05]}, "conductivity_mass_in_electron_masses": {"300 K": [3.9, 3.9, 4.0, 5.0], "600 K": [7.2, 7.2, 7.4, 8.6], "900 K": [11, 11, 11, 13]}, "seebeck_mass_in_electron_masses": {"300 K": [4.8, 4.8, 4.8, 4.5], "600 K": [4.0, 4.0, 3.9, 3.5], "900 K": [3.1, 3.1, 3.1, 2.7]}, "highest_power_factor_over_relaxation_time_1e10_W_per_m_K2_s": {"300 K": 9.4, "600 K": 9.3, "900 K": 7.4}, "doping_at_that_power_factor_per_cm3": {"300 K": 5e+20, "600 K": 7e+20, "900 K": 8e+20}, "seebeck_coefficient_at_that_power_factor_microvolt_per_K": {"300 K": -176, "600 K": -199, "900 K": -200}, "gap_of_these_bands_eV": 2.32}, "structure": {"cell": {"a": 10.109, "b": 8.076, "c": 8.1}, "sites": [["Ag", "8e", 0.25, 0.2247, 0.25], ["Pd", "4a", 0, 0, 0], ["Cl", "8d", 0.2295, 0, 0], ["Cl", "8f", 0, 0.1957, 0.7907]], "relaxed_in": "r²SCAN", "starting_structure": "a measured one from the Crystallography Open Database"}, "ground_state": {"method": "r²SCAN", "program": "dft", "energy_above_hull_meV_per_atom": 2, "magnetic_order": "none"}, "notes_on_the_results": {"notes": ["The bands are r²SCAN's, corrected by a fit to HSE06's own levels at 37 k-points. Near the edges the fit misses a point that is left out of it by about 3 meV, on average.", "The bands have a gap of 2.32 eV, against a gap of 1.13 eV in r²SCAN with spin–orbit coupling.", "Within 0.3 eV of their bottom, the conduction bands have minima at a point near k = (0, 0.6, 0) (2 valleys), at the zone-boundary point k = (1, 0, 0.5) (one valley, 0.07 eV higher) and at the zone-boundary point k = (0, 0, 0.5) (one valley, 0.13 eV higher). Here k is in the reciprocal axes of the conventional cell. Valleys with a barrier of under 15 meV between them count as one. Where two bands cross, the interpolation can make the crossing look like a valley.", "The sums count the calculated bands' states within 1.2 eV of the band edges, with BoltzTraP2's limit on the Fermi function's argument (fd._FD_XMAX) set to 60. For the second set, our script finds the mean squared velocity at each energy in bins of 0.005 meV, on up to eight randomly shifted k-meshes.", "BoltzTraP2 interpolated the bands from 408 k-points that symmetry leaves distinct, and misses further points near the edges by about 1 meV. The crystal's lattice planes lie up to 8.1 Å apart, so each k-point near a band edge was put on a line of 16 across the zone, at right angles to those planes. As a check, the sums were repeated with lines of half as many, and with a Fourier series that is smoother from one line to the next, each time with other random shifts. That changes the given tables of Seebeck coefficients and conductivities by 5% or less, with a coefficient's size taken as at least 86 μV/K and at most 500. Any that it changes by over 5%, or doesn't give, is null, as is an axis's coefficient wherever its conductivity is. So is any mass or power factor that rests on one, or itself changes by over 10%, or whose best doping isn't settled."]}, "run_times": {"this_property": ["r²SCAN+SOC single point with band energies, 7 runs (14 atoms, 32 k-points): from 16 s (bands at 7 k-points) to 59 s (bands at 64 k-points) on 16 vCPUs (Intel Xeon), summing to 3.4 min.", "Gaussian-process model of a hybrid's correction to the bands, 3 runs: 1 s each on 4 vCPUs (AMD EPYC), summing to 3 s.", "HSE06+SOC single point with band energies, 3 runs (14 atoms, 16 k-points, light settings): from 1.8 min to 2.2 min (both of those: bands at 9 k-points) on 32 vCPUs (Intel Xeon), summing to 6.1 min.", "r²SCAN+SOC single point with band energies, 3 runs (14 atoms, 32 k-points, bands at 90 k-points): 40 s to 2.2 min each on 16 vCPUs (Intel Xeon), summing to 4.5 min.", "BoltzTraP2, band interpolation and Boltzmann transport, 3 runs (14 atoms, 11 bands): from 16 s to 20 s (both of those: 408 irreducible k-points) on 4 vCPUs (Intel Xeon), summing to 55 s.", "BoltzTraP2, band interpolation and search for valleys (14 atoms, 11 bands, 144 irreducible k-points): 3 s on 4 vCPUs (Intel Xeon).", "Together these used 5.4 vCPU-hours."]}}